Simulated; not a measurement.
{"formula": "Sc4Hf3TiN8", "space_group": "R-3m", "property": "relaxed structure and formation energy", "method": {"name": "r²SCAN", "program": "dft", "known_error": "On compounds other than oxides and halides in our tests, it missed measured formation enthalpies by 0.06 eV per atom and volumes by 1.6% on average. Its competing phases and elements may have used any of our builds. Put on one zero, their energies agreed within 0.13 meV per atom in nine of ten, but about one magnetic run in fifty ended in another state."}, "notes": ["A learned potential took the relaxation's first steps, and DFT finished it. No distortion of lower symmetry was looked for, except any that an order of spins or orbitals brings, so the crystal may be unstable against one.", "The values with spin–orbit coupling rest on a further run, with no atom moved. All the others leave it out.", "The hull is built from a list of measured and predicted phases of these elements, in the same method. Most of those were relaxed by a learned potential and then loosely by DFT, which in a few left the potential's cell as it was.", "In our tests the cohesive energies of 22 transition metals missed by 0.4 eV per atom on average, and a compound carries its elements' errors in proportion.", "The states at the Fermi level are averaged over about 0.1 eV.", "A label such as Sc1 counts that element's sites, in the structure's order.", "The formation energy is relative to hcp Sc (ferromagnetic in r²SCAN, unlike the real metal; the moments lower that metal by about 40 meV per Sc atom), hcp Hf, ω-Ti (lower in r²SCAN than its usual form) and N₂ molecules.", "Our list of phases has no other structure of this formula, so none was compared."], "values": {"formation_energy_eV_per_atom": -2.095, "energy_above_hull_meV_per_atom": 16, "cohesive_energy_eV_per_atom": 6.98, "band_gap_eV": 0.0, "states_at_fermi_level_per_eV_per_atom": 0.26, "unenhanced_sommerfeld_coefficient_mJ_per_K2_per_mol_of_atoms": 0.61, "density_g_per_cm3": 8.11, "volume_Å3_per_atom": 11.21, "magnetic_order": "none", "formation_energy_with_spin_orbit_eV_per_atom": -2.093, "band_gap_with_spin_orbit_eV": 0.0, "states_at_fermi_level_with_spin_orbit_per_eV_per_atom": 0.26, "dimensions_of_bonding": 3, "is_polar": false, "nearest_neighbours_Å": {"Ti–N": 2.21, "Hf–N": 2.22, "Sc–N": 2.25}, "neighbours": {"Sc1": "6 N at 2.27 Å, 6 Sc at 3.16 Å and 6 Hf at 3.17 Å [ScN₆ octahedron]", "Sc2": "6 N at 2.25 Å, 6 Sc at 3.16 Å, 4 Hf at 3.17 Å and 2 Ti at 3.17 Å [ScN₆ octahedron]", "Hf": "6 N at 2.22 Å, 4 Hf at 3.16 Å, 2 Ti at 3.16 Å and 6 Sc at 3.17 Å [HfN₆ octahedron]", "Ti": "6 N at 2.21 Å, 6 Hf at 3.16 Å and 6 Sc at 3.17 Å [TiN₆ octahedron]", "N1": "3 Hf at 2.22 Å and 3 Sc at 2.25 Å", "N2": "1 Ti at 2.21 Å, 2 Hf at 2.22 Å and 3 Sc (2 at 2.25 and 1 at 2.27 Å)"}, "lowest_mixture_of_other_formulas": [{"formula": "Sc5Hf3N8", "space_group": "R-3m", "share_of_atoms": 0.5, "formation_energy_eV_per_atom": -2.153, "structure_is_from": "Alexandria"}, {"formula": "ScHfN2", "space_group": "R-3m", "share_of_atoms": 0.375, "formation_energy_eV_per_atom": -2.111, "structure_is_from": "Alexandria"}, {"formula": "TiN", "space_group": "Fm-3m", "share_of_atoms": 0.125, "formation_energy_eV_per_atom": -1.943, "structure_is_from": "the Materials Project"}], "energy_above_that_mixture_meV_per_atom": 16}, "structure": {"cell": {"a": 6.321, "c": 15.545}, "sites": [["Sc", "3a", 0, 0, 0], ["Sc", "9e", 0.5, 0, 0], ["Hf", "9d", 0.5, 0, 0.5], ["Ti", "3b", 0, 0, 0.5], ["N", "6c", 0, 0, 0.2485], ["N", "18h", 0.1653, 0.8347, 0.5811]], "relaxed_in": "r²SCAN", "before_relaxation": {"source": "a calculated one from the Alexandria database", "space_group": "R-3m", "cell": {"a": 6.345, "c": 15.607}, "sites": [["Sc", "3a", 0, 0, 0], ["Sc", "9e", 0.5, 0, 0], ["Hf", "9d", 0.5, 0, 0.5], ["Ti", "3b", 0, 0, 0.5], ["N", "6c", 0, 0, 0.2483], ["N", "18h", 0.1654, 0.8346, 0.581]]}}, "notes_on_the_results": {"notes": ["Through its 6 N, Sc1 shares edges with 6 Sc and 6 Hf, and corners with 6 Ti. Through its 6 N, Sc2 shares edges with 6 Sc, 4 Hf and 2 Ti, and corners with 6 Hf. Through its 6 N, Hf shares edges with 6 Sc, 4 Hf and 2 Ti, and corners with 6 Sc. Through its 6 N, Ti shares edges with 6 Sc and 6 Hf, and corners with 6 Sc.", "No lower state came from starting with parallel or opposed spins. The first, coarse run had moments, which died in the relaxation."]}, "run_times": {"relaxation_and_ground_state": ["The learned potential PET-MAD, first guess at the structure, which DFT may not use (16 atoms): 16 s on 4 vCPUs (AMD EPYC).", "r²SCAN single point, 5 runs (16 atoms): from 14 s (6×6×6 k-mesh, light settings) to 25 s (6×6×6 k-mesh, spin-polarised, light settings) on 4 vCPUs (AMD EPYC), summing to 92 s.", "r²SCAN single point, 4 runs: from 19 s (16 atoms, 11×11×11 k-mesh) to 31 s (32 atoms, 108 k-points, spin-polarised, light settings) on 16 vCPUs (AMD EPYC), summing to 95 s.", "r²SCAN relaxation, 2 runs (16 atoms, 6×6×6 k-mesh, spin-polarised, 5 steps): 15 to 18 s each on 16 vCPUs (AMD EPYC).", "r²SCAN single point with band energies (16 atoms, 320 k-points, bands at 162 k-points): 14 s on 16 vCPUs (AMD EPYC).", "r²SCAN single point with density of states (16 atoms, 5×5×5 k-mesh, 10×10×10 k-mesh for the density of states): 13 s on 16 vCPUs (AMD EPYC).", "r²SCAN+SOC single point with density of states (16 atoms, 5×5×5 k-mesh, 10×10×10 k-mesh for the density of states): 29 s on 16 vCPUs (AMD EPYC).", "Together these used 56 vCPU-minutes."]}}